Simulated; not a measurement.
{"formula": "TaS2", "space_group": "P6_3/mmc", "property": "magnetic moments under pressure", "method": {"name": "r²SCAN+rVV10, from cells of slightly less and more volume with the shape and atoms relaxed, at 0 K", "program": "dft", "known_error": "In our tests of r²SCAN on three strongly magnetic metals, the net moment's fall with pressure was within 12% of the measured one in two of them, but three times too small in YFe₂, and in 29 crystals whose d ln m/d ln V was 1 or more, another meta-GGA found no magnetic order in half, and typically differed by a factor of two in the rest."}, "notes": ["Its molecules, chains or layers are only weakly bound to one another, so the modulus, and any slope per GPa, is rough.", "The values leave out spin–orbit coupling.", "The remaining notes are on the crystal's structure and ground state.", "r²SCAN+rVV10 can give a metal moments that are too large, or that the real one lacks, and can choose the wrong order."], "caution": "The crystal's structure or ground state is in some doubt; see the notes after the results.", "values": {"log_moment_slope_with_log_volume": 2.05, "hydrostatic_bulk_modulus_GPa": 38.0}, "structure": {"cell": {"a": 3.344, "c": 23.962}, "sites": [["Ta", "2a", 0, 0, 0], ["Ta", "2b", 0, 0, 0.25], ["S", "4f", "1/3", "2/3", 0.0637], ["S", "4f", "1/3", "2/3", 0.6854]], "relaxed_in": "r²SCAN+rVV10", "starting_structure": "a calculated one from the Materials Cloud three-dimensional crystals database, as copied in the data set Massive Atomic Diversity"}, "ground_state": {"method": "r²SCAN+rVV10", "program": "dft", "energy_above_hull_meV_per_atom": 0, "magnetic_order": "antiferromagnetic"}, "notes_on_the_results": {"notes": ["With 2% less and more volume (steps of 0.02 in ln V), and the shape and atoms relaxed, in the same magnetic order, the pressure changes by +0.85 and −0.67 GPa, which is a bulk modulus of 38.0 GPa. Each 1% of volume changes a by 0.12% and c by 0.78%.", "The integral of the spin density's size, which is 0.09 μB per atom, changes by −4.58% when squeezed and by +3.61% when stretched, so d ln m/d ln V is 2.05.", "The remaining notes are on the crystal's structure and ground state.", "In its magnetic order, a distortion shifts atoms by up to 0.01 Å, which is averaged out in the structure that is given."]}, "run_times": {"this_property": ["r²SCAN+rVV10 relaxation in a fixed cell, 6 runs (48 atoms, 120 k-points, spin-polarised): from 5.0 min (3 steps) to 11 min (6 steps) on 16 vCPUs (AMD EPYC), summing to 51 min."]}}